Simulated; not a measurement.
{"title": "Solution and diffusion of H in amorphous Ti₃₅Al₁₅N₅₀", "host": "amorphous Ti₃₅Al₁₅N₅₀", "guest": "H", "method": "Plane-wave PAW DFT in VASP 6.6.1, as means over periodic cells of 100 to 120 atoms that learned potentials quenched. The learned potential PET-MAD-S 1.6 mapped the guest's sites and hops. r²SCAN chose among them, and relaxed the lowest site and the highest saddle. PBEsol and RPBE are single points on those structures, scaled to their own volumes of the host, and may themselves prefer others. The searches, relaxations and vibrations used 400 eV, the k-point (¼, ¼, ¼), Gaussian smearing of 0.15 eV and, for most elements, cheaper PAW files. The final single points used 500 eV, a shifted 2×2×2 mesh and smearing of 0.1 eV, extrapolated to none, with the files H_GW, N_GW_new, Al, Ti_sv. Atoms were moved without spin. r²SCAN's final run was repeated from starting moments for the glass alone, and for another structure if that or a rough test of its own gained over 0.01 eV. The lower counts, and the other methods have no spin. r²SCAN favours moments, so a few μB in a cell needn't mean that the real glass is magnetic. The potential's own forces on the glass alone were subtracted from it, and we added weak springs against the glass's rearrangements, which it puts too low. Sites and tops were ranked by DFT's single points, less the potential's estimate of their further relaxation, and it also chose the steps of DFT's relaxations. The highest saddle was converged on DFT's forces, has a negative curvature along its mode, and was relaxed to both sides. The energies of the other sites and tops are r²SCAN's single points at structures that the potential relaxed, and so are too high, and can lie over the converged saddle. The chain's neighbours and jumps are all the potential's, and its sample of places is spread evenly over the potential's ranking.", "lab_check": "This sort of case hasn't been checked against measurements. For H in metallic glasses, the same calculation mostly gave barriers that were too high, by 30 to 80%, and too low a D.", "known_errors": "Six cells with H, O or F were repeated in r²SCAN in four ways: on a 3×3×3 mesh, at 600 eV with more exact PAW files, relaxed on the final settings, and in a second program (our DFT code). The activation energy of diffusion moved by at most 0.08 eV or 6%, and the solution energy by at most 0.03 eV or 14% for H, and 0.11 eV or 3% for O and F. The search can err by more. A harder map, from another seed, changed neither energy in three cells with H. In six with O or F it left the solution energy alone, and changed the activation energy by −7 to +3%, or once by −13% through a fall of the glass's own. In three with Cl it moved the solution energy by −0.9 to +0.2 eV (up to 70%), and the activation energy by −8 to +39%. Relaxing four more sites in DFT gave a lower total energy in 2 of 12 cells with O or F, by 8 and 24% of the activation energy, perhaps through falls of the glass's own. No other guest had these tests. They came before a further search, with the guest in each host atom's place, which a cell names if it had it. Between the cells of one glass, the activation energy of diffusion has a standard deviation of about 15%. The solution energy's is 0.06 eV for H in alloys and 0.2 eV in nitrides and carbides (of a typical 0.4 eV), 0.2 to 0.3 eV for N, O and F (about 10%), 0.3 to 0.4 eV for B, C and Cl (35 to 50%), and 0.2, 0.45 and 0.7 eV for He, S and Ar (about 20%). Br's is 0.7 eV, as large as its typical value. A smaller difference between two hosts may be chance.", "the_host": {"cells": "3 periodic cells with no surface, chosen from four or five for a low energy and no strong Bragg peak, though so small a cell can be partly ordered or demixed. Learned potentials quenched them from the melt (NEP89, under 1 GPa, at about 400 K/ps; PET-MAD-S 1.6 at about 200 K/ps), with springs to keep hot anions from pairing. The learned PET-MAD-S 1.6 annealed each briefly and kept whichever of 430 or more local disturbances, swaps of unlike atoms among them, lowered it, and r²SCAN relaxed it to about zero stress, in our DFT code, which also gave its density and modulus. Such a glass can still settle further, and a deposited film can be more porous, less pure or crystalline.", "atoms_in_a_cell": {"Al": 18, "N": 60, "Ti": 42}, "density_g_cm3": 4.16, "rough_bulk_modulus_GPa": 170}, "definitions": "The guest is one added, neutral atom in a cell of fixed size. No atom is taken out, so a slow reaction with the film could end lower. Its solution energy is that of the lowest site found, over the glass and one atom's share of H₂ gas, in the same method. The activation energy of permeation is that of the highest saddle on the lowest chain of hops found that repeats without end, in whichever direction is easiest, from the same zero, and can be negative. That of diffusion is the difference of the two. Both are for a dilute guest that has found the lowest site, with no pores, surfaces or other guests, and none of the three includes vibrations. A chain restores the glass once in each period, so any easier way that leaves it changed, as by trading places with its atoms, is missed. Sites at which the potential shows that the glass has had a fall of its own aren't used. Where DFT still finds that the glass's moves at the site or the saddle lower it without the guest, that energy counts from the lower glass. The guest's own damage can hide such a fall, and none is taken out of the total energies of the chain and the other places. Vibrations are the guest's own, harmonic, with the host held, and at the saddle the two highest count. All three can be real there, since the unstable mode also moves the host. A zero-point term is to be added to its energy. D can be off by several orders of magnitude, and by most when cold. It's the chain's mean squared jump times the quantum harmonic rate from the lowest site over the highest saddle, with no tunnelling, no other sites filled and no other saddles. Its mean over the cells is geometric. A partial volume comes from the rise in pressure and the host's rough bulk modulus, and so does the estimated change at a relaxed volume, which isn't included in any value. Neighbours are at most 15% farther than the nearest atom, or 28% once each distance is divided by the sum of the two covalent radii. atoms_near gives the x, y and z from the guest, in Å, of the atoms within 3.4 Å. Charges are Bader's.", "means_over_the_cells": {"solution_energy_eV": {"r²SCAN": -0.68, "PBEsol": -0.68, "RPBE": -0.4}, "activation_energy_of_permeation_eV": {"r²SCAN": 1.38, "PBEsol": 1.2, "RPBE": 1.42}, "activation_energy_of_diffusion_eV": {"r²SCAN": 2.05, "PBEsol": 1.89, "RPBE": 1.82}, "zero-point_terms_eV": {"r²SCAN": {"solution_energy": 0.08, "activation_energy_of_permeation": 0.04, "activation_energy_of_diffusion": -0.05}}, "log10_of_D_in_m²_per_s": {"25 °C": {"r²SCAN": -40.6, "PBEsol": -37.8, "RPBE": -36.7, "spread": 4.0}, "100 °C": {"r²SCAN": -33.7, "PBEsol": -31.5, "RPBE": -30.6, "spread": 3.2}, "400 °C": {"r²SCAN": -21.5, "PBEsol": -20.2, "RPBE": -19.7, "spread": 1.8}}, "log10_of_the_ideal_gas's_pressure_in_bar_that_half_fills_the_lowest_site": {"25 °C": {"r²SCAN": -14.7, "PBEsol": -15.0, "RPBE": -5.3, "spread": 9.7}, "100 °C": {"r²SCAN": -10.4, "PBEsol": -10.6, "RPBE": -2.9, "spread": 7.8}, "400 °C": {"r²SCAN": -2.6, "PBEsol": -2.7, "RPBE": 1.6, "spread": 4.3}}}, "methods_agree_on_the_sign_of": {"solution_energy": true, "activation_energy_of_permeation": true}, "methods'_spread_as_a_%_of_the_activation_energy_of_diffusion": 11, "by_cell": {"cell 1": {"search": "On the potential, 450 starts, 100 shakes of the lower sites and 550 rough paths gave sites at 142 places over 1 Å apart, and 39 saddles. No saddles were found to join 7 of the paths that were refined, which count by their highest points.", "solution_energy_eV": {"r²SCAN": -0.82, "PBEsol": -0.7, "RPBE": -0.41}, "activation_energy_of_permeation_eV": {"r²SCAN": 1.34, "PBEsol": 1.28, "RPBE": 1.42}, "activation_energy_of_diffusion_eV": {"r²SCAN": 2.16, "PBEsol": 1.99, "RPBE": 1.84}, "r²SCAN": {"lowest_site": {"neighbours_Å": "Al 1.72, Al 1.87, Ti 2.24", "charge_e": -0.81, "cell's_moment_μB": {"with_the_guest": 0.0, "glass_alone": 0.0}, "wavenumbers_per_cm": "928, 1158, 1499", "partial_volume_Å³": -3.0, "estimated_change_at_a_relaxed_volume_eV": 0.0, "host's_largest_move_Å": "Al 0.29", "without_the_guest": "the glass relaxes back", "atoms_near": "Al -1.35 -0.42 -0.98; Al -0.67 1.72 0.29; Ti 2.18 -0.53 0.07; N 1.19 -1.32 1.65; Al -0.63 -0.80 2.25; N -1.34 0.87 1.94; N -0.35 -0.49 -2.50; N -2.11 1.28 -0.81; N 0.43 2.30 -1.24; N 2.24 0.42 -1.80; N 2.40 1.36 0.99; Al 0.69 1.14 -2.63; N -2.31 -1.82 -0.34; N 1.77 -2.42 -0.84; Ti 1.78 0.42 2.66; Ti 1.62 -1.46 -2.53"}, "highest_saddle": {"neighbours_Å": "Ti 1.69, Al 1.88", "charge_e": -0.52, "cell's_moment_μB": {"with_the_guest": 0.0, "glass_alone": 0.0}, "wavenumbers_per_cm": "458, 1268, 1755", "partial_volume_Å³": 4.8, "estimated_change_at_a_relaxed_volume_eV": -0.02, "host's_largest_move_Å": "N 0.31", "without_the_guest": "the glass relaxes back", "atoms_near": "Ti 0.50 -1.49 0.64; Al -0.97 1.18 1.10; N 0.57 0.92 -1.75; N -0.38 -0.30 2.12; N -0.27 -1.95 -1.14; N 0.40 2.38 0.76; Al 1.53 1.95 -0.56; Al -1.25 0.94 -2.02; N -2.32 1.20 -0.49; Ti 1.14 -0.81 -2.37; Al -1.60 -1.70 2.33; N -0.72 -3.01 1.35"}, "total_energies_over_the_lowest_site's_on_the_searches'_settings_eV": {"an_even_sample_of_the_places": [["2 Ti", 0.52], ["2 Ti", 1.06], ["2 Al", 1.47], ["1 Al, 1 Ti", 1.59], ["1 N, 2 Ti", 1.87], ["1 N, 1 Ti", 1.94], ["1 N, 3 Ti", 2.19], ["1 N, 3 Ti", 2.54], ["1 N, 3 Ti", 2.6], ["1 N, 3 Ti", 3.19]], "one_period_of_the_chain": [{"from": "1 Ti", "site_eV": 2.12, "jump_Å": 3.5, "through": "1 Al, 1 Ti", "converged_saddle_eV": 2.14}, {"from": "1 Al, 2 Ti", "site_eV": 0.68, "jump_Å": 0.9, "through": "1 Al, 2 Ti", "top_eV": 0.72}, {"from": "3 Ti", "site_eV": 0.2, "jump_Å": 1.7, "through": "1 Al, 3 Ti", "top_eV": 0.65}, {"from": "1 Al, 2 Ti", "site_eV": 0.6, "jump_Å": 2.7, "through": "1 N, 2 Ti", "top_eV": 1.74}, {"from": "1 N, 2 Ti", "site_eV": 1.46, "jump_Å": 2.1, "through": "1 N, 2 Ti", "top_eV": 1.81}, {"from": "1 N, 2 Ti", "site_eV": 1.37, "jump_Å": 1.4, "through": "1 N, 3 Ti", "top_eV": 1.85}, {"from": "2 Ti", "site_eV": 0.48, "jump_Å": 2.0, "through": "1 Al, 2 Ti", "top_eV": 1.97}, {"from": "1 Al, 1 N, 1 Ti", "site_eV": 2.02, "jump_Å": 0.2, "through": "1 Ti", "top_eV": 2.13}]}}}, "cell 2": {"search": "On the potential, 450 starts, 100 shakes of the lower sites and 415 rough paths gave sites at 146 places over 1 Å apart, and 36 saddles. No saddles were found to join 4 of the paths that were refined, which count by their highest points. Of its 199 minima, 1 wasn't used, as the glass there had made a move that, on the potential, also lowers it without the guest.", "solution_energy_eV": {"r²SCAN": -0.43, "PBEsol": -0.64, "RPBE": -0.28}, "activation_energy_of_permeation_eV": {"r²SCAN": 1.63, "PBEsol": 1.2, "RPBE": 1.59}, "activation_energy_of_diffusion_eV": {"r²SCAN": 2.06, "PBEsol": 1.84, "RPBE": 1.87}, "r²SCAN": {"lowest_site": {"neighbours_Å": "Ti 1.86, Ti 1.89, Ti 1.89, Ti 1.94", "charge_e": -0.83, "cell's_moment_μB": {"with_the_guest": 1.75, "glass_alone": 2.05}, "wavenumbers_per_cm": "1182, 1218, 1462", "partial_volume_Å³": 1.6, "estimated_change_at_a_relaxed_volume_eV": 0.0, "host's_largest_move_Å": "N 0.09", "without_the_guest": "the glass relaxes back", "atoms_near": "Ti -0.60 1.70 -0.48; Ti 1.65 0.11 0.90; Ti -1.42 -0.63 1.07; Ti 0.31 -1.62 -1.03; N -0.33 -0.46 -2.56; N -1.80 1.41 1.38; N 2.23 -1.19 -0.89; N 0.28 -0.36 2.74; N -0.89 -2.62 0.54; Al -2.14 -0.33 -1.92; Ti 2.25 0.86 -1.72; Ti -0.30 1.52 2.64; N 0.96 2.41 -1.62; N 1.37 2.13 1.77; N -2.16 1.63 -1.54; Ti 0.58 -2.30 2.06; N -3.23 -0.73 -0.38; N 3.21 0.99 0.01"}, "highest_saddle": {"neighbours_Å": "N 1.28, Ti 1.88, Ti 1.92, Ti 2.02", "charge_e": -0.07, "cell's_moment_μB": {"with_the_guest": 0.0, "glass_alone": 2.05}, "wavenumbers_per_cm": "877i, 1136, 1370", "partial_volume_Å³": 2.1, "estimated_change_at_a_relaxed_volume_eV": 0.0, "host's_largest_move_Å": "N 0.22", "without_the_guest": "the glass relaxes back", "atoms_near": "N 0.32 0.61 -1.08; Ti -1.17 -1.12 -0.96; Ti -0.61 1.74 0.55; Ti -0.08 -1.16 1.66; N 1.48 -1.42 0.33; N 0.63 0.79 1.93; N -1.93 -1.17 0.90; Ti 1.47 -0.99 -1.66; Ti 2.30 0.34 0.82; Ti -1.13 1.53 -2.16; N -2.58 0.21 -1.70; N 0.18 -2.62 -1.66"}, "total_energies_over_the_lowest_site's_on_the_searches'_settings_eV": {"an_even_sample_of_the_places": [["1 Al, 1 N, 3 Ti", 0.4], ["3 Ti", 1.26], ["1 N, 2 Ti", 1.06], ["1 N", 1.34], ["1 N, 1 Ti", 1.47], ["1 N, 2 Ti", 1.77], ["1 N", 1.94], ["1 Al, 1 N, 3 Ti", 2.15], ["2 Al, 1 N", 2.28], ["1 Al, 1 N, 1 Ti", 2.56]], "one_period_of_the_chain": [{"from": "1 N, 3 Ti", "site_eV": 1.74, "jump_Å": 1.9, "through": "1 N, 4 Ti", "converged_saddle_eV": 2.01}, {"from": "1 N, 3 Ti", "site_eV": 1.51, "jump_Å": 2.5, "through": "1 N, 2 Ti", "top_eV": 1.78}, {"from": "1 Al, 2 Ti", "site_eV": 1.28, "jump_Å": 0.6, "saddle": "none on the potential"}, {"from": "1 Al, 2 Ti", "site_eV": 1.28, "jump_Å": 2.6, "through": "1 N, 2 Ti", "rough_path's_top_eV": 1.63}, {"from": "2 Ti", "site_eV": 0.29, "jump_Å": 1.4, "through": "2 Ti", "top_eV": 0.59}, {"from": "3 Ti", "site_eV": 0.48, "jump_Å": 0.1, "through": "3 Ti", "top_eV": 0.51}, {"from": "3 Ti", "site_eV": 0.65, "jump_Å": 1.8, "through": "1 Ti", "top_eV": 1.24}, {"from": "1 Al, 2 Ti", "site_eV": 1.01, "jump_Å": 0.0, "saddle": "none on the potential"}, {"from": "1 Al, 2 Ti", "site_eV": 0.85, "jump_Å": 1.7, "through": "1 Al, 1 Ti", "top_eV": 1.48}, {"from": "2 Ti", "site_eV": 1.03, "jump_Å": 1.8, "through": "1 Ti", "top_eV": 1.82}, {"from": "2 Ti", "site_eV": 1.29, "jump_Å": 1.0, "saddle": "none on the potential"}, {"from": "2 Ti", "site_eV": 1.1, "jump_Å": 0.1, "saddle": "none on the potential"}, {"from": "3 Ti", "site_eV": 0.98, "jump_Å": 2.9, "through": "2 Ti", "converged_saddle_eV": 1.89}, {"from": "3 Ti", "site_eV": 1.44, "jump_Å": 0.2, "through": "3 Ti", "top_eV": 1.39}, {"from": "3 Ti", "site_eV": 1.26, "jump_Å": 1.6, "through": "3 Ti", "top_eV": 1.23}, {"from": "4 Ti", "site_eV": 0.3, "jump_Å": 0.9, "through": "3 Ti", "top_eV": 0.29}, {"from": "4 Ti", "site_eV": 0.03, "jump_Å": 1.0, "through": "3 Ti", "top_eV": 0.31}, {"from": "1 Al, 3 Ti", "site_eV": 0.35, "jump_Å": 2.1, "through": "1 Al, 3 Ti", "top_eV": 1.35}, {"from": "1 Al, 3 Ti", "site_eV": 1.03, "jump_Å": 1.5, "through": "1 Al, 3 Ti", "top_eV": 1.39}, {"from": "1 Al, 2 Ti", "site_eV": 1.4, "jump_Å": 1.6, "through": "3 Ti", "top_eV": 1.56}, {"from": "3 Ti", "site_eV": 1.31, "jump_Å": 1.0, "through": "1 N, 3 Ti", "top_eV": 1.86}, {"from": "1 N, 4 Ti", "site_eV": 1.72, "jump_Å": 0.7, "saddle": "none on the potential"}]}}}, "cell 3": {"search": "On the potential, 450 starts, 100 shakes of the lower sites and 278 rough paths gave sites at 145 places over 1 Å apart, and 8 saddles.", "solution_energy_eV": {"r²SCAN": -0.77, "PBEsol": -0.71, "RPBE": -0.5}, "activation_energy_of_permeation_eV": {"r²SCAN": 1.16, "PBEsol": 1.12, "RPBE": 1.24}, "activation_energy_of_diffusion_eV": {"r²SCAN": 1.93, "PBEsol": 1.83, "RPBE": 1.74}, "r²SCAN": {"lowest_site": {"neighbours_Å": "Al 1.84, Ti 1.92, Ti 2.06", "charge_e": -0.76, "cell's_moment_μB": {"with_the_guest": 1.23, "glass_alone": 1.63}, "wavenumbers_per_cm": "647, 1162, 1412", "partial_volume_Å³": 0.9, "estimated_change_at_a_relaxed_volume_eV": 0.0, "host's_largest_move_Å": "N 0.07", "without_the_guest": "the glass relaxes back", "atoms_near": "Al 0.01 -0.32 -1.81; Ti -0.76 -1.69 0.51; Ti 1.73 1.11 -0.07; N 0.27 2.28 0.72; N 0.68 -2.01 -1.24; N 1.33 0.96 -2.08; Ti -1.62 1.94 0.89; Al 1.98 -2.07 0.12; N -2.64 -1.19 0.46; N 2.91 -0.52 0.39; N -2.67 1.31 -0.64; N -1.29 1.13 2.65; N 1.01 -2.65 1.56; Ti 0.77 1.81 2.65; Ti -2.72 -0.37 -1.93; N -1.20 0.08 -3.15"}, "highest_saddle": {"neighbours_Å": "Ti 1.73, Ti 1.84", "charge_e": -0.64, "cell's_moment_μB": {"with_the_guest": 1.84, "glass_alone": 1.63}, "wavenumbers_per_cm": "459i, 1224, 1731", "partial_volume_Å³": 3.4, "estimated_change_at_a_relaxed_volume_eV": 0.0, "host's_largest_move_Å": "N 1.41", "without_the_guest": "the glass relaxes back", "atoms_near": "Ti 1.12 0.61 1.16; Ti -1.45 1.06 0.43; N -1.54 0.49 -1.53; Ti -1.28 -1.53 -1.26; N -0.08 -2.37 0.06; Ti -1.08 -1.63 1.62; Ti 2.44 -0.05 -1.02; N -0.27 2.11 1.71; Ti -0.03 1.47 -2.33; N 2.42 -0.83 1.17; N 2.39 1.76 0.15; N 1.34 0.26 -2.65; Ti 1.69 -2.57 0.49; N -2.87 -0.13 1.24"}, "total_energies_over_the_lowest_site's_on_the_searches'_settings_eV": {"an_even_sample_of_the_places": [["4 Ti", 0.61], ["4 Ti", 1.03], ["1 Al, 2 Ti", 1.4], ["1 N, 1 Ti", 1.71], ["3 Ti", 1.84], ["1 N, 1 Ti", 1.95], ["1 N, 2 Ti", 1.95], ["1 Al, 1 N, 2 Ti", 2.23], ["1 N, 4 Ti", 2.67], ["1 N, 3 Ti", 2.9]], "one_period_of_the_chain": [{"from": "4 Ti", "site_eV": 0.51, "jump_Å": 2.2, "through": "2 Ti", "converged_saddle_eV": 1.97}, {"from": "4 Ti", "site_eV": 1.87, "jump_Å": 1.3, "saddle": "none on the potential"}, {"from": "4 Ti", "site_eV": 1.03, "jump_Å": 1.3, "through": "3 Ti", "top_eV": 0.93}, {"from": "1 Al, 3 Ti", "site_eV": 0.54, "jump_Å": 2.1, "through": "1 Al, 1 Ti", "top_eV": 1.17}, {"from": "1 Al, 3 Ti", "site_eV": 0.52, "jump_Å": 0.9, "through": "3 Ti", "top_eV": 0.55}, {"from": "3 Ti", "site_eV": 0.51, "jump_Å": 1.0, "saddle": "none on the potential"}, {"from": "1 Al, 2 Ti", "site_eV": 0.32, "jump_Å": 1.8, "through": "1 Al, 1 Ti", "top_eV": 0.78}, {"from": "1 Al, 2 Ti", "site_eV": 0.36, "jump_Å": 1.8, "through": "1 Al, 1 Ti", "top_eV": 0.55}, {"from": "1 Al, 3 Ti", "site_eV": 0.4, "jump_Å": 2.3, "through": "2 Ti", "top_eV": 1.14}, {"from": "4 Ti", "site_eV": 0.73, "jump_Å": 1.4, "through": "3 Ti", "top_eV": 0.9}]}}}}, "doubts": ["Some of these results are doubtful; see the notes after them."], "notes_on_the_results": {"doubts": ["In cell 1, DFT didn't join one of the chain's converged saddles to both sites of its hop, so that hop may have a higher one."]}, "run_times": ["r²SCAN relaxation of the glass alone, in VASP, 3 runs (120 atoms): 583 to 7,704 s each on 16 vCPUs (AMD EPYC, Intel Xeon).", "a map of the guest's sites and hops on the learned potential PET-MAD-S 1.6, 3 runs (121 atoms): 1,923 to 4,664 s each on 32 vCPUs (AMD EPYC, Intel Xeon).", "r²SCAN single points, relaxations and vibrations at the guest's sites, in VASP, 4 runs (121 atoms): 1,239 to 2,592 s each on 32 vCPUs (AMD EPYC, Intel Xeon).", "final r²SCAN single point without spin, in VASP, 11 runs (120 to 121 atoms): 805 to 1,486 s each on 32 vCPUs (AMD EPYC, Intel Xeon).", "final r²SCAN single point with spin, in VASP, 7 runs (120 to 121 atoms): 2,412 to 3,109 s each on 32 vCPUs (AMD EPYC, Intel Xeon).", "r²SCAN single points with and without spin, in VASP, 8 runs (120 to 121 atoms): 528 to 1,279 s each on 16 vCPUs (AMD EPYC, Intel Xeon).", "final PBEsol single point without spin, in VASP, 11 runs (120 to 121 atoms): 254 to 494 s each on 32 vCPUs (AMD EPYC, Intel Xeon).", "final RPBE single point without spin, in VASP, 11 runs (120 to 121 atoms): 294 to 805 s each on 32 vCPUs (AMD EPYC, Intel Xeon).", "r²SCAN relaxation of the glass with its guest taken out, in VASP, 9 runs (120 atoms): 540 to 1,971 s each on 16 vCPUs (AMD EPYC, Intel Xeon).", "r²SCAN single points, saddles and vibrations along the guest's chains of hops, in VASP, 3 runs (121 atoms): 3,486 to 19,896 s each on 32 vCPUs (AMD EPYC, Intel Xeon).", "r²SCAN single points of the guest's gas or crystal, in VASP (2 atoms): 302 s on 16 vCPUs (AMD EPYC).", "PBEsol single points of the guest's gas or crystal, in VASP (2 atoms): 202 s on 16 vCPUs (AMD EPYC).", "RPBE single points of the guest's gas or crystal, in VASP (2 atoms): 217 s on 16 vCPUs (AMD EPYC)."]}